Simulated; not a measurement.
{"formula": "BaSn3Te4", "space_group": "Cmmm", "property": "lattice thermal conductivity", "of": {"temperature_K": 300}, "method": {"name": "harmonic phonons by finite displacements in r²SCAN+rVV10", "program": "Our DFT code for the forces and phonopy 4.13 for the interpolation, with our own scripts for the force constants and sums", "known_error": "In our tests of r²SCAN, 11 of 136 crystals with a measured structure had an imaginary mode, and in 7 crystals whose lowest mode was at 20i to 73i cm⁻¹, VASP's lay within 9 cm⁻¹ of it."}, "notes": ["The values leave out spin–orbit coupling.", "The remaining notes are on the crystal's structure and ground state.", "The ground state's two gaps alone don't show whether spin–orbit coupling has inverted the bands.", "With spin–orbit coupling a gap in r²SCAN+rVV10 is usually too narrow, unless the bands are inverted, so it needn't be nearer the real one than the gap without."], "caution": "Some of these results are doubtful; see the notes after them.", "values": {"conductivity_W_per_m_K": null}, "structure": {"cell": {"a": 9.276, "b": 13.056, "c": 4.595}, "sites": [["Ba", "2a", 0, 0, 0], ["Sn", "2b", 0.5, 0, 0], ["Sn", "4f", 0.25, 0.25, 0.5], ["Te", "4h", 0.2671, 0, 0.5], ["Te", "4i", 0, 0.2589, 0]], "relaxed_in": "r²SCAN+rVV10", "starting_structure": "a calculated one from the Alexandria database"}, "ground_state": {"method": "r²SCAN+rVV10", "program": "our DFT code", "energy_above_hull_meV_per_atom": 63, "magnetic_order": "none"}, "notes_on_the_results": {"notes": ["No conductivity was calculated, since the Boltzmann equation needs every phonon to be real.", "There are imaginary modes at 4 of the 6 wavevectors that were calculated. The lowest calculated mode is 63i cm⁻¹ at Γ. It has 57% of its kinetic energy on Sn and 43% on Te, and moves the atoms mostly along a. Sn moves furthest. So the crystal would distort at 0 K, unless zero-point motion prevents it. Heat can make such a structure stable, which harmonic phonons can't show.", "The remaining notes are on the crystal's structure and ground state.", "In r²SCAN+rVV10, a gap as narrow as this crystal's is often half the real one, or less."]}, "run_times": {"this_property": ["Our DFT code, r²SCAN+rVV10 single point (8 atoms, 256 k-points): 18 s on 4 vCPUs (AMD EPYC).", "Our DFT code, r²SCAN+rVV10 single point, 40 runs: from 14 s (8 atoms, 256 k-points) to 75 s (16 atoms, 128 k-points) on 16 vCPUs (AMD EPYC), summing to 23 min.", "Our DFT code, r²SCAN DFPT permittivity and Born charges with their ground state (8 atoms, 128 k-points, 686-point k-mesh for the density and further k-points of its own for the field's response): 5.6 min on 16 vCPUs (AMD EPYC).", "phonopy, phonon spectrum and thermal properties from given force constants (8 atoms): 2 s on 4 vCPUs (Intel Xeon).", "phonopy, phonon density of states from given force constants (8 atoms): 1 s on 4 vCPUs (Intel Xeon).", "Together these used 7.7 vCPU-hours."]}}